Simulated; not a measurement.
{"formula": "SrAs2S4", "space_group": "P1", "property": "effective masses", "method": {"name": "r²SCAN+rVV10 without spin–orbit coupling or phonons, as the bare bands' conductivity masses, averaged over each edge's carriers at 300 K", "program": "The DFT code and BoltzTraP2 26.3.1", "known_error": "In our tests against HSE06 with spin–orbit coupling, r²SCAN's mean masses were 8% off for the electrons of 12 semiconductors and 13% off for the holes of nine, which were mostly too light."}, "notes": ["A carrier's mass is the harmonic mean over directions.", "The distance to the next band is the least at one k-point, among the states within 0.1 eV of the edge.", "Coordinates of k are in the reciprocal axes of the conventional cell.", "The remaining notes are on the crystal's structure and ground state.", "The gap in r²SCAN+rVV10 is typically 20 to 30% too narrow, by our tests."], "caution": "The crystal's structure or ground state is in some doubt; see the notes after the results.", "structure": {"cell": {"a": 5.603, "b": 5.899, "c": 5.853, "alpha": 102.33, "beta": 92.82, "gamma": 108.13}, "sites": [["Sr", "1a", 0, 0, 0], ["As", "1a", 0.427, 0.8436, 0.4466], ["As", "1a", 0.7703, 0.42, 0.2959], ["S", "1a", 0.0127, 0.8449, 0.4764], ["S", "1a", 0.3704, 0.435, 0.3946], ["S", "1a", 0.4677, 0.8957, 0.0878], ["S", "1a", 0.8062, 0.4319, 0.9321]], "relaxed_in": "r²SCAN+rVV10", "starting_structure": "a calculated one from the Materials Project"}, "values": {"electron_mass_mₑ": 0.39, "electron_masses_by_direction_mₑ": {"at 4° from a": 0.16, "at 7° from the normal to the ab plane": 1.2, "at 21° from the normal to the ac plane": 2.0}, "electron_density_of_states_mass_mₑ": 1.1, "effective_density_of_conduction_states_at_300_K_per_cm3": 2.7e+19, "conduction_bottom_at": "near k = (0.41, −0.2, 0.47)", "distance_to_the_next_conduction_band_eV": 0.54, "hole_mass_mₑ": 1.9, "hole_masses_by_direction_mₑ": {"at 15° from [110]": 0.9, "at 10° from the normal to the ab plane": 3.3, "at 19° from [1−10]": 5.0}, "hole_density_of_states_mass_mₑ": 4.2, "effective_density_of_valence_states_at_300_K_per_cm3": 2.2e+20, "valence_top_at": "near k = (0.13, 0.05, −0.52)", "distance_to_the_next_valence_band_eV": 0.44}, "ground_state": {"method": "r²SCAN+rVV10", "program": "dft", "energy_above_hull_meV_per_atom": 63, "magnetic_order": "none"}, "notes_on_the_results": {"notes": ["The remaining notes are on the crystal's structure and ground state.", "The crystal's relaxation moved far from the starting structure."]}, "run_times": {"this_property": ["r²SCAN+rVV10 single point with band energies, 5 runs (7 atoms, 48 k-points): from 7 s (bands at 255 k-points) to 15 s (bands at 320 k-points) on 16 vCPUs (AMD EPYC), summing to 54 s.", "r²SCAN+rVV10 single point with band energies (7 atoms, 48 k-points, bands at 1 k-point): 9 s on 4 vCPUs (AMD EPYC).", "BoltzTraP2, band interpolation and Boltzmann transport (7 atoms, 4 bands, 650 irreducible k-points): 9 s on 4 vCPUs (Intel Xeon).", "Together these used 16 vCPU-minutes."]}}